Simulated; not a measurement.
{"formula": "Cu2CoSnS4", "space_group": "I-42m", "property": "surface energy and band edges", "of": {"face": "(1 0 1)", "terminations": ["Sn, with S at 0.63 Å beneath it as cut", "S, with Cu at 0.57 Å beneath it as cut"]}, "method": {"name": "r²SCAN on a slab, with HSE06 for the band edges that are marked so", "program": "dft"}, "notes": ["Those differ slightly, which adds to the error of any difference between the runs, and can by itself fail a check.", "The cut breaks 6.2 Cu–S (2.29 Å) and 6.2 Sn–S (2.45 Å) bonds per nm², for the two new faces together.", "The slab's two sides differ, so its energy and stress are their means, and any pair of numbers is in the order of the terminations.", "The slab is bare and stoichiometric. A learned potential (PET-OMat) chose its cut and starting positions, from which r²SCAN relaxed it, with its middle held.", "The values leave out spin–orbit coupling.", "The remaining notes are on the crystal's structure and ground state.", "r²SCAN can choose the wrong magnetic order, or give one to a crystal that really has none."], "caution": "Some of these results are doubtful; see the notes after them.", "values": {"mean_surface_energy_J_per_m2": null, "ionisation_energy_eV": null, "electron_affinity_eV": null}, "structure": {"cell": {"a": 5.382, "c": 10.712}, "sites": [["Cu", "4d", 0, 0.5, 0.25], ["Co", "2a", 0, 0, 0], ["Sn", "2b", 0, 0, 0.5], ["S", "8i", 0.2369, 0.2369, 0.1315]], "relaxed_in": "r²SCAN", "starting_structure": "a measured one from the Crystallography Open Database", "slab": {"atoms": 48, "thickness_A": 28.9, "surface_cell": {"a": 5.38, "b": 6.57, "gamma": 114.2}}}, "ground_state": {"method": "r²SCAN", "program": "dft", "energy_above_hull_meV_per_atom": 0, "magnetic_order": "antiferromagnetic"}, "notes_on_the_results": {"notes": ["The slab, or the cell that it's set against, may not have kept the crystal's state of spins and orbitals, since the slab has under a quarter of that cell's gap. So its figures are unreliable, and none is given as a value.", "The remaining notes are on the crystal's structure and ground state.", "Without a U, the gap in r²SCAN of a compound with moments on an open d shell can be several times too narrow."], "on_the_method": {"known_error": "None applies, since it gives no value."}}, "run_times": {"this_property": ["The learned potential PET-OMat, first guess at the structure, which DFT may not use (16 atoms): 11 s on 4 vCPUs (AMD EPYC).", "The learned potential PET-OMat, screening and relaxations of candidate slabs, 5 runs: from 47 s (at most 96 atoms, 1 face) to 5.3 min (at most 96 atoms, 12 faces) on 16 vCPUs, summing to 9.8 min.", "r²SCAN single point, 12 runs (spin-polarised): from 24 s (32 atoms, 6 k-points, cell with vacuum) to 9.9 min (48 atoms, 45 k-points, cell with vacuum) on 16 vCPUs, summing to 46 min.", "r²SCAN single point, 5 runs (spin-polarised, cell with vacuum): from 6.9 min to 12 min (both of those: 80 atoms, 45 k-points) on 32 vCPUs (AMD EPYC), summing to 48 min.", "r²SCAN single point, 2 runs (spin-polarised): 50 s (16 atoms, 126 k-points) and 2.9 min (32 atoms, 18 k-points, cell with vacuum) on 4 vCPUs.", "r²SCAN single point (16 atoms, 810 k-points, spin-polarised): 9 s on one H100 GPU.", "r²SCAN relaxation in a fixed cell, 6 runs (spin-polarised, cell with vacuum): from 37 s (32 atoms, 15 k-points, 5 steps) to 6.0 min (48 atoms, 18 k-points, 6 steps) on 16 vCPUs (AMD EPYC), summing to 15 min.", "r²SCAN single point with band energies, 2 runs (spin-polarised): 11 s (16 atoms, 64 k-points, bands at 1 k-point) and 2.6 min (48 atoms, 18 k-points, bands at 18 k-points, cell with vacuum) on 16 vCPUs (AMD EPYC).", "r²SCAN single point with band energies (16 atoms, 24 k-points, bands at 1 k-point, spin-polarised): 26 s on 4 vCPUs (AMD EPYC).", "HSE06 single point with band energies (16 atoms, 24 k-points, bands at 7 k-points, spin-polarised): 1.9 min on 16 vCPUs (AMD EPYC).", "HSE06 single point (32 atoms, 6 k-points, spin-polarised, cell with vacuum): 41 min on 16 vCPUs (AMD EPYC).", "HSE06 single point (48 atoms, 8 k-points, spin-polarised, cell with vacuum): 7.2 h on 32 vCPUs (AMD EPYC).", "r²SCAN relaxation in a fixed cell, 2 runs (80 atoms, 18 k-points, spin-polarised, cell with vacuum, 4 steps): 3.2 to 4.2 h each on 16 vCPUs (AMD EPYC).", "HSE06 single point, 3 runs (spin-polarised, cell with vacuum): from 8.1 min (32 atoms, 16 k-points) to 27 min (64 atoms, 8 k-points) on 16 vCPUs (AMD EPYC), summing to 53 min.", "HSE06 single point (64 atoms, 8 k-points, spin-polarised, cell with vacuum): 12 min on 32 vCPUs (AMD EPYC).", "HSE06 single point, with its SCF unconverged (48 atoms, 8 k-points, spin-polarised, cell with vacuum): 8.7 min on 32 vCPUs (AMD EPYC).", "r²SCAN single point, 15 runs (spin-polarised): from 25 s (16 atoms, 120 k-points) to 11 min (64 atoms, 54 k-points, cell with vacuum) on 16 vCPUs (AMD EPYC), summing to 68 min.", "r²SCAN single point, 3 runs (96 atoms, spin-polarised, cell with vacuum): from 10 min to 19 min (both of those: 54 k-points) on 32 vCPUs, summing to 44 min.", "r²SCAN relaxation in a fixed cell, 7 runs (spin-polarised, cell with vacuum): from 1.7 min (32 atoms, 20 k-points, 5 steps) to 7.3 min (64 atoms, 24 k-points, 5 steps) on 16 vCPUs (AMD EPYC), summing to 32 min.", "r²SCAN relaxation in a fixed cell, 2 runs (96 atoms, spin-polarised, cell with vacuum, 6 steps): 7.6 min (28 k-points) and 8.3 min (24 k-points) on 32 vCPUs (AMD EPYC).", "Together these used 490 vCPU-hours and 9 s of an H100.", "These runs were for 7 cuts of its faces together."]}}